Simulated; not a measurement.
{"material": "amorphous Ta₀.₉La₀.₁O₂.₄ on GaSb", "family": "amorphous insulators on silicon, germanium and other cubic channels", "design": {"channel": "GaSb", "host": "Ta", "guest": "La", "share": 0.1, "nitrogen": 0}, "what": "one cell of amorphous Ta₀.₉La₀.₁O₂.₄", "formula": "La3Ta27O72", "method": "Quenched from the melt with the learned potential PET-MAD, which also gave the vibrations, and relaxed with its cell in r²SCAN (our DFT code). The gap with vibrations is from one snapshot, so its difference from the gap at rest is noisy. A gap is at Γ. It passes over one filled level for every 20 anions, and up to as many empty ones that are spread over fewer than ten atoms. The optical permittivity is from r²SCAN in VASP.", "check_against_measurements": {"summary": "This method failed its check, against internal photoemission from one group on 12 channels and photoemission from seven groups on silicon. Between channels, a change in the insulator's conduction edge over the channel's valence edge was 0.68 eV off (root mean square), where 0.5 was allowed and predicting no change gives 0.70. A change of insulator was 0.69 eV off for electrons, against 0.64, and 0.87 for holes, against 0.92. Without silica, both were about twice as far off as predicting no change. Against internal photoemission, the conduction edges of insulators other than silica lay 0.5 eV too low on silicon, on average, and 0.5 eV too high on germanium. Barriers for holes were 0.7 eV too high on average, and Al₂O₃'s and HfO₂'s on silicon 0.9 to 2.3 eV too high. Nine of the alloy channels weren't compared, SiGe among them. The channel's gap, which the barrier for electrons subtracts, is unchecked, as are the density, the permittivity and the bonds.", "properties": {}}, "caveats": ["By our own rule, a cell is partly crystallised if its cations' strongest Bragg peak is over half a perfect crystal's. Glassy ones have 0.15 to 0.4 of it, and some lie between.", "The hybrid's gaps of these glasses can miss those of real films by about 2 eV either way. Silica's is 9.9 eV against a measured 8.9 (Afanas'ev and Stesmans, 2000)."], "quench_ps": 14.1, "partly_crystallised": false, "density_g_cm3": 7.351, "optical_permittivity_zz": 4.303, "gap_ev": {"r2scan": 3.959, "hse06": 5.014, "dielectric_dependent_pbe0": 5.62, "dielectric_dependent_pbe0_with_vibrations": 5.454}, "cations": {"La": {"anions_around": 8.333, "median_bond_angstrom": 2.576}, "Ta": {"anions_around": 5.667, "median_bond_angstrom": 1.958}}, "largest_force_left_ev_angstrom": 0.042, "structure_from_learned_potential": {"lattice_angstrom": [[11.405, 0.0, 0.0], [0.0, 11.405, 0.0], [0.0, 0.0, 11.405]], "sites_fractional": [["O", 0.4771, 0.0249, 0.8949], ["O", 0.2556, 0.9393, 0.2191], ["O", 0.1531, 0.5261, 0.5985], ["O", 0.8315, 0.0545, 0.1356], ["Ta", 0.7326, 0.0098, 0.6053], ["Ta", 0.969, 0.9618, 0.0513], ["O", 0.0881, 0.7568, 0.5265], ["Ta", 0.2171, 0.8441, 0.6047], ["O", 0.7208, 0.2483, 0.1468], ["O", 0.8273, 0.9926, 0.7602], ["Ta", 0.1448, 0.2266, 0.1699], ["O", 0.2287, 0.9583, 0.4773], ["O", 0.9636, 0.0821, 0.925], ["O", 0.1584, 0.3611, 0.0607], ["O", 0.5735, 0.3739, 0.7615], ["Ta", 0.2369, 0.5654, 0.7434], ["Ta", 0.5734, 0.8237, 0.2894], ["Ta", 0.3104, 0.0247, 0.3557], ["O", 0.6995, 0.9298, 0.2872], ["Ta", 0.3372, 0.2969, 0.4358], ["O", 0.3516, 0.8342, 0.9252], ["O", 0.6061, 0.7425, 0.4208], ["O", 0.7653, 0.8425, 0.6136], ["La", 0.7775, 0.7752, 0.8267], ["O", 0.9428, 0.7399, 0.7224], ["O", 0.9669, 0.906, 0.2164], ["O", 0.2514, 0.3662, 0.7347], ["O", 0.4157, 0.1614, 0.7055], ["O", 0.8595, 0.1429, 0.6217], ["O", 0.8728, 0.635, 0.5018], ["O", 0.2127, 0.7257, 0.3251], ["O", 0.0762, 0.0975, 0.1171], ["O", 0.3913, 0.5421, 0.7096], ["Ta", 0.8574, 0.2274, 0.4695], ["O", 0.9731, 0.3291, 0.5382], ["O", 0.2138, 0.7284, 0.7576], ["O", 0.2985, 0.1823, 0.1039], ["O", 0.2596, 0.0636, 0.8994], ["O", 0.4034, 0.2961, 0.8996], ["O", 0.8698, 0.8567, 0.9861], ["O", 0.5962, 0.7076, 0.9679], ["Ta", 0.6908, 0.1066, 0.0523], ["Ta", 0.4322, 0.5001, 0.2505], ["La", 0.4787, 0.6148, 0.5295], ["O", 0.2583, 0.532, 0.9074], ["O", 0.5681, 0.9517, 0.5753], ["O", 0.8142, 0.333, 0.3433], ["Ta", 0.1722, 0.6032, 0.4382], ["O", 0.3467, 0.9215, 0.694], ["Ta", 0.177, 0.5251, 0.0452], ["Ta", 0.2158, 0.912, 0.862], ["O", 0.3121, 0.505, 0.4115], ["O", 0.4613, 0.8393, 0.1298], ["O", 0.8869, 0.3611, 0.0064], ["O", 0.4336, 0.3542, 0.5574], ["O", 0.838, 0.3274, 0.7858], ["O", 0.6443, 0.9455, 0.0272], ["O", 0.4461, 0.9271, 0.3455], ["Ta", 0.5141, 0.859, 0.9634], ["Ta", 0.9106, 0.4729, 0.8856], ["O", 0.5291, 0.1499, 0.0712], ["O", 0.1991, 0.2915, 0.5265], ["O", 0.5515, 0.5061, 0.3678], ["La", 0.749, 0.5211, 0.4023], ["O", 0.0026, 0.3083, 0.2143], ["O", 0.4006, 0.3386, 0.2858], ["O", 0.7439, 0.0872, 0.4521], ["O", 0.1234, 0.9272, 0.7204], ["Ta", 0.299, 0.7766, 0.1969], ["O", 0.8074, 0.5404, 0.7668], ["O", 0.9391, 0.128, 0.3589], ["O", 0.657, 0.5443, 0.5996], ["O", 0.4289, 0.68, 0.2685], ["O", 0.6391, 0.1017, 0.7092], ["O", 0.0452, 0.4577, 0.7791], ["O", 0.9035, 0.9028, 0.4482], ["Ta", 0.7135, 0.4189, 0.6904], ["O", 0.2834, 0.5128, 0.1766], ["O", 0.739, 0.3359, 0.5504], ["Ta", 0.0929, 0.3398, 0.6548], ["O", 0.0388, 0.2144, 0.7404], ["Ta", 0.4138, 0.3214, 0.7274], ["O", 0.779, 0.4982, 0.1847], ["O", 0.7454, 0.1601, 0.9128], ["O", 0.7949, 0.5833, 0.9724], ["O", 0.4006, 0.1443, 0.4391], ["O", 0.0224, 0.5548, 0.9894], ["Ta", 0.3908, 0.1549, 0.9758], ["Ta", 0.6702, 0.6008, 0.0798], ["Ta", 0.8468, 0.3468, 0.1705], ["Ta", 0.8605, 0.9855, 0.3146], ["O", 0.6745, 0.7122, 0.1953], ["Ta", 0.4978, 0.0011, 0.7153], ["O", 0.2149, 0.6995, 0.0837], ["O", 0.307, 0.7182, 0.5463], ["O", 0.5387, 0.504, 0.117], ["O", 0.1069, 0.8897, 0.9795], ["O", 0.2195, 0.176, 0.3172], ["Ta", 0.9176, 0.7704, 0.5668], ["O", 0.5731, 0.8626, 0.7966], ["Ta", 0.8811, 0.1471, 0.8009], ["O", 0.0594, 0.5343, 0.3609]]}, "structure_after_r2scan": {"lattice_angstrom": [[11.587, -0.212, -0.229], [-0.212, 10.725, 0.124], [-0.229, 0.124, 11.743]], "sites_fractional": [["O", 0.478, 0.0283, 0.9043], ["O", 0.2766, 0.9323, 0.2215], ["O", 0.134, 0.5225, 0.6056], ["O", 0.8419, 0.0417, 0.1266], ["Ta", 0.7115, 0.0102, 0.6027], ["Ta", 0.9723, 0.9521, 0.0428], ["O", 0.0845, 0.765, 0.5304], ["Ta", 0.218, 0.8543, 0.6143], ["O", 0.7414, 0.2459, 0.1575], ["O", 0.7988, 0.9818, 0.7641], ["Ta", 0.1611, 0.2305, 0.1706], ["O", 0.2611, 0.949, 0.4791], ["O", 0.9519, 0.0795, 0.9237], ["O", 0.1721, 0.3912, 0.0801], ["O", 0.5815, 0.374, 0.7466], ["Ta", 0.2513, 0.5754, 0.7232], ["Ta", 0.5793, 0.8221, 0.2825], ["Ta", 0.3324, 0.024, 0.3558], ["O", 0.7061, 0.937, 0.2772], ["Ta", 0.3105, 0.3079, 0.4396], ["O", 0.3434, 0.8294, 0.9378], ["O", 0.6186, 0.7356, 0.4129], ["O", 0.77, 0.8474, 0.589], ["La", 0.7711, 0.7673, 0.8237], ["O", 0.9413, 0.7664, 0.7227], ["O", 0.9872, 0.896, 0.2031], ["O", 0.25, 0.3756, 0.7315], ["O", 0.4138, 0.1677, 0.7101], ["O", 0.8507, 0.1367, 0.6233], ["O", 0.8677, 0.6053, 0.5435], ["O", 0.2232, 0.7183, 0.3391], ["O", 0.0862, 0.1022, 0.105], ["O", 0.4076, 0.5421, 0.7118], ["Ta", 0.8488, 0.2272, 0.4713], ["O", 0.9798, 0.3177, 0.5387], ["O", 0.2039, 0.742, 0.7618], ["O", 0.3088, 0.1953, 0.1001], ["O", 0.2673, 0.0737, 0.8992], ["O", 0.4111, 0.3178, 0.8946], ["O", 0.8661, 0.837, 0.988], ["O", 0.5915, 0.6952, 0.9775], ["Ta", 0.6945, 0.1071, 0.0598], ["Ta", 0.4504, 0.4963, 0.2305], ["La", 0.4702, 0.6103, 0.5104], ["O", 0.2539, 0.5528, 0.8886], ["O", 0.5536, 0.9369, 0.597], ["O", 0.831, 0.3439, 0.3443], ["Ta", 0.1462, 0.6069, 0.4471], ["O", 0.3493, 0.9209, 0.7063], ["Ta", 0.1835, 0.554, 0.0261], ["Ta", 0.2158, 0.9139, 0.859], ["O", 0.2632, 0.485, 0.4249], ["O", 0.4597, 0.8192, 0.1386], ["O", 0.9006, 0.3585, 0.0153], ["O", 0.4189, 0.3672, 0.5551], ["O", 0.8249, 0.3212, 0.7879], ["O", 0.6333, 0.9378, 0.0496], ["O", 0.4699, 0.933, 0.345], ["Ta", 0.5083, 0.8504, 0.9718], ["Ta", 0.9112, 0.4671, 0.8844], ["O", 0.5384, 0.1673, 0.0689], ["O", 0.1973, 0.2631, 0.5405], ["O", 0.5542, 0.4846, 0.3575], ["La", 0.7554, 0.5461, 0.3873], ["O", 0.0226, 0.3067, 0.2233], ["O", 0.3543, 0.3637, 0.2723], ["O", 0.7165, 0.1011, 0.463], ["O", 0.1328, 0.951, 0.7109], ["Ta", 0.2991, 0.756, 0.2031], ["O", 0.8117, 0.5493, 0.7641], ["O", 0.9215, 0.1088, 0.3698], ["O", 0.6437, 0.5607, 0.596], ["O", 0.4308, 0.6666, 0.2966], ["O", 0.633, 0.1157, 0.709], ["O", 0.0299, 0.4357, 0.7795], ["O", 0.8923, 0.8437, 0.4082], ["Ta", 0.7158, 0.4333, 0.6765], ["O", 0.337, 0.5805, 0.1242], ["O", 0.7478, 0.3506, 0.5424], ["Ta", 0.0898, 0.3285, 0.6624], ["O", 0.0277, 0.196, 0.7433], ["Ta", 0.4175, 0.3396, 0.726], ["O", 0.8067, 0.5111, 0.1825], ["O", 0.7403, 0.1497, 0.9202], ["O", 0.7879, 0.5688, 0.9649], ["O", 0.4094, 0.1653, 0.4217], ["O", 0.0288, 0.5671, 0.964], ["Ta", 0.3985, 0.17, 0.9773], ["Ta", 0.6806, 0.588, 0.0784], ["Ta", 0.8706, 0.3507, 0.1784], ["Ta", 0.8737, 0.9628, 0.2931], ["O", 0.6721, 0.6976, 0.1999], ["Ta", 0.4994, 0.0089, 0.7328], ["O", 0.1707, 0.7099, 0.1078], ["O", 0.2921, 0.6939, 0.5801], ["O", 0.5612, 0.47, 0.1139], ["O", 0.1014, 0.8876, 0.961], ["O", 0.218, 0.1669, 0.318], ["Ta", 0.9152, 0.7639, 0.5689], ["O", 0.5689, 0.8593, 0.8158], ["Ta", 0.8666, 0.1418, 0.7993], ["O", 0.02, 0.558, 0.3712]]}, "run_times": ["r²SCAN and HSE06 on the channel's crystal in our DFT code (8 atoms): 64 s on 16 vCPUs (AMD EPYC).", "melt, quench and vibrations of the glass with PET-MAD, 6 runs (102 atoms): 1,970 to 2,643 s each on 4 vCPUs (AMD EPYC).", "r²SCAN relaxation of the glass in our DFT code, 6 runs (102 atoms): 142 to 890 s each on 16 vCPUs (AMD EPYC, Intel Xeon).", "levels of the glass in our DFT code, once with HSE06 and twice with dielectric-dependent PBE0, 6 runs (102 atoms): 246 to 553 s each on 16 vCPUs (AMD EPYC).", "melt and quench of the insulator on the channel with PET-MAD, 10 runs (243 atoms): 782 to 2,846 s each on 16 vCPUs (AMD EPYC, Intel Xeon).", "r²SCAN relaxation of the stack in our DFT code, 10 runs (243 atoms): 350 to 1,229 s each on 16 vCPUs (AMD EPYC, Intel Xeon)."]}